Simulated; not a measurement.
{"formula": "Sr2AgBi", "space_group": "Fm-3m", "property": "band gap under pressure", "method": {"name": "r²SCAN+rVV10, from cells of slightly less and more volume with the shape and atoms relaxed, at 0 K", "program": "dft", "known_error": "In our tests of r²SCAN on nine mostly stiff crystals without moments, the gap's dE/d ln V was on average 1.0 eV from the measured one and its dE/dP 7 meV per GPa, though a soft crystal's error per GPa can be many times that."}, "caution": "Some of these results are doubtful; see the notes after them.", "structure": {"cell": {"a": 7.978}, "sites": [["Sr", "8c", 0.25, 0.25, 0.25], ["Ag", "4a", 0, 0, 0], ["Bi", "4b", 0.5, 0.5, 0.5]], "relaxed_in": "r²SCAN+rVV10", "starting_structure": "a calculated one from the Alexandria database"}, "values": {"gap_slope_with_pressure_meV_per_GPa": -28.5, "gap_slope_with_log_volume_eV": 1.02, "least_direct_gap_slope_with_log_volume_eV": -1.16, "hydrostatic_bulk_modulus_GPa": 35.9}, "ground_state": {"method": "r²SCAN+rVV10", "program": "dft", "energy_above_hull_meV_per_atom": 78, "band_gap_eV": 0.09, "band_gap_with_spin_orbit_eV": 0.0, "magnetic_order": "none"}, "notes_on_the_results": {"notes": ["With 1% less and more volume (steps of 0.01 in ln V), and the shape and atoms relaxed, the pressure changes by +0.37 and −0.35 GPa, which is a bulk modulus of 35.9 GPa.", "The r²SCAN+rVV10 gap changes by −10 meV when squeezed and by +10 meV when stretched, so dE/d ln V is 1.02 eV and dE/dP is −28.5 meV per GPa.", "The least direct gap changes by +12 meV when squeezed and by −11 meV when stretched, so its dE/d ln V is −1.16 eV and its dE/dP is 32.2 meV per GPa.", "Spin–orbit coupling closes the gap in r²SCAN+rVV10, so these values, which leave it out, may be far off.", "The remaining notes are on the crystal's structure and ground state.", "In r²SCAN+rVV10, a gap as narrow as this crystal's is often half the real one, or less."]}, "run_times": {"this_property": ["r²SCAN+rVV10 relaxation in a fixed cell, 3 runs (4 atoms, 7×7×7 k-mesh, 1 step): 8 s each on 4 vCPUs (Intel Xeon), summing to 24 s.", "r²SCAN+rVV10 single point with band energies, 3 runs (4 atoms, 6×6×6 k-mesh, bands at 48 k-points): 10 s each on 4 vCPUs (Intel Xeon), summing to 30 s.", "Together these used 3.6 vCPU-minutes."]}}